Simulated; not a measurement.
{"formula": "BaCl2·H2O", "space_group": "Pnma", "property": "point defect", "of": {"defect": "H vacancy", "site": ["H", "4c", 0.0824, 0.25, 0.6551]}, "method": {"name": "HSE06 supercell at one k-point, with the atoms held where r²SCAN left them after a search in PBEsol, and corrected for its size", "program": "VASP 6.6.1, with our DFT code for the band gap and the permittivities, and pydefect 0.10.1 for the correction"}, "notes": ["The remaining notes are on the crystal's structure and ground state.", "The gap in r²SCAN is typically 20 to 30% too narrow, by our tests."], "caution": "Some of these results are doubtful; see the notes after them.", "values": {"host_band_gap_eV": 6.62, "stable_charges": [1, 0, -1], "transition_levels": [{"charges": "+1/0", "above_valence_band_eV": 1.56, "below_conduction_band_eV": 5.06}, {"charges": "0/-1", "above_valence_band_eV": 1.82, "below_conduction_band_eV": 4.79}]}, "structure": {"cell": {"a": 11, "b": 4.515, "c": 9.124}, "sites": [["Ba", "4c", 0.1916, 0.25, 0.1013], ["O", "4c", 0.1535, 0.25, 0.5912], ["H", "4c", 0.0824, 0.25, 0.6551], ["H", "4c", 0.1185, 0.25, 0.494], ["Cl", "4c", 0.3783, 0.25, 0.8297], ["Cl", "4c", 0.3967, 0.25, 0.377]], "relaxed_in": "r²SCAN", "starting_structure": "a calculated one from the Materials Project"}, "ground_state": {"method": "r²SCAN", "program": "our DFT code", "energy_above_hull_meV_per_atom": 1, "magnetic_order": "none"}, "notes_on_the_results": {"notes": ["Charges from +1 to −1 were calculated, in a supercell of 72 atoms whose images lie 10.2 Å apart. There, at one mean-value k-point, away from Γ, VASP relaxed six defect structures with PBEsol, and then, with r²SCAN, the best at each charge that the defect held. A relaxation stops, often at its first step in the second functional, once it is predicted to gain under 4 meV more in the first or 8 meV in the second, and that gain is counted. One that runs out of steps may have up to 50 meV left. The size correction (after Kumagai and Oba) uses a static permittivity of 7.0 to 11.5 by axis. Of two sites it is on the one that is lowest at a charge of −1, by 0.02 eV in PBEsol. Its other charges were started only there, and on another site its levels may differ.", "VASP then ran HSE06 on three of the defect's structures and on the perfect cell, with the atoms held. Those are the states that were stable in r²SCAN or might become so, and the hybrid hasn't tested any other charge. The valence-band top is the perfect cell's highest level, moved by r²SCAN's step from its k-point to the true top, and the gap of 6.6 eV is HSE06's by our DFT code.", "As the Fermi level rises through the gap, the defect's charge goes from +1 to 0, then −1. (+1/0) lies 1.56 eV above the valence-band top and 5.06 eV below the conduction-band bottom. (0/−1) lies 1.82 eV above the valence-band top and 4.79 eV below the conduction-band bottom.", "Counting from the valence-band top, the study from r²SCAN's energies, in the same gap, has (+1/0) at 1.28 eV; (0/−1) at 1.87 eV.", "At a charge of −1, one H atom nearby moves 1.1 Å, to lie between two empty sites, and then has 1 O at 0.96 Å. At a charge of 0, with one unpaired electron and 74% of the atoms' spin on one O, one H atom nearby moves 1.9 Å, into the empty site (so that the vacancy is then on that atom's site), and then has 1 O at 0.99 Å. At a charge of +1, its nearest O (at first 0.98 Å away) moves about 0.4 Å inwards, and one Cl and one O have formed a bond of 1.68 Å.", "At a charge of 0 the vacancy has moved from the site that is named to a neighbouring one, which may be of another kind. Only the nearest neighbours are listed, so longer bonds may be left out.", "HSE06 often makes so wide a gap too narrow, by a few tenths of an eV or, in the widest, by over 2 eV, so levels may lie further from one edge or both than is given, and one just inside the true gap may be missed."], "on_the_method": {"known_error": "This sort of defect wasn't checked systematically, but donors' levels deeper than 0.1 eV were 0.3 eV from measured ones on average, and anion vacancies' 0.5 eV."}}, "run_times": {"this_property": ["Our DFT code, r²SCAN single point (24 atoms, 24 k-points): 13 s on 4 vCPUs (AMD EPYC).", "Our DFT code, HSE06 single point with band energies (24 atoms, 12 k-points, bands at 2 k-points): 88 s on 16 vCPUs (AMD EPYC).", "Our DFT code, r²SCAN single point with band energies (24 atoms, 48 k-points, bands at 4 k-points): 22 s on 4 vCPUs (AMD EPYC).", "Our DFT code, r²SCAN DFPT Γ-point phonons, permittivity and Born charges with their ground state (24 atoms, 24 k-points, further k-points of its own for the field's response): 49 s on 16 vCPUs (AMD EPYC).", "pydefect, finite-size charge corrections, 7 runs: 2 to 3 s each on 4 vCPUs, summing to 15 s.", "Its runs, timed or not, include those on the perfect crystal, and the semilocal search for the defect's structures."]}}